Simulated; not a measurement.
{"formula": "Sc4ZnS2", "space_group": "Cmcm", "property": "Bader charges", "method": {"name": "r²SCAN, with Bader's analysis of the density", "program": "our DFT code", "known_error": "In our tests on over 100 crystals, our DFT code's and VASP's mean charges of an element differed by 0.01 e in the median, and by about 0.3 e at most, in perchlorates, where our DFT code's match a calculation with all the electrons."}, "notes": ["Sites are numbered by element in the order of the structure's list, and are given only where an element's atoms differ by 0.05 e or more.", "A Bader charge is not an oxidation state: in a salt it's usually smaller, and in an alloy it also counts how the atoms share the space.", "Our own script averages the atoms' charges, and gives any maximum of the density on a bond between two like atoms of a non-metal or metalloid to those atoms.", "Electrons between the atoms, as in an electride, count as an atom's unless the density has a maximum there."], "structure": {"cell": {"a": 3.658, "b": 11.944, "c": 12.542}, "sites": [["Sc", "4a", 0, 0, 0], ["Sc", "4c", 0, 0.4351, 0.25], ["Sc", "8f", 0, 0.2701, 0.6218], ["Zn", "4c", 0, 0.1098, 0.25], ["S", "8f", 0, 0.364, 0.0589]], "relaxed_in": "r²SCAN", "starting_structure": "a calculated one from the Alexandria database"}, "values": {"mean_charges_e": {"Sc": 1.38, "Zn": -2.07, "S": -1.73}, "charges_of_unlike_sites_e": {"Sc1": 1.54, "Sc2": 1.37, "Sc3": 1.3}, "mean_basin_volumes_Å3": {"Sc": 13.5, "Zn": 33.3, "S": 24.9}}, "ground_state": {"method": "r²SCAN", "program": "our DFT code", "energy_above_hull_meV_per_atom": 8, "magnetic_order": "none"}, "run_times": {"this_property": ["Our DFT code, r²SCAN single point with Bader charges (14 atoms, 324 k-points): 13 s on 16 vCPUs (AMD EPYC)."]}}